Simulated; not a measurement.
{"formula": "Ag4CuTe3Se8", "space_group": "C2/m", "property": "Bader charges", "method": {"name": "r²SCAN, with Bader's analysis of the density", "program": "our DFT code", "known_error": "In our tests on over 100 crystals, our DFT code's and VASP's mean charges of an element differed by 0.01 e in the median, and by about 0.3 e at most, in perchlorates, where our DFT code's match a calculation with all the electrons."}, "notes": ["Sites are numbered by element in the order of the structure's list, and are given only where an element's atoms differ by 0.05 e or more.", "A Bader charge is not an oxidation state: in a salt it's usually smaller, and in an alloy it also counts how the atoms share the space.", "Our own script averages the atoms' charges, and gives any maximum of the density on a bond between two like atoms of a non-metal or metalloid to those atoms.", "Electrons between the atoms, as in an electride, count as an atom's unless the density has a maximum there.", "The values leave out spin–orbit coupling."], "structure": {"cell": {"a": 13.77, "b": 8.17, "c": 7.911, "beta": 123.22}, "sites": [["Ag", "2a", 0, 0, 0], ["Ag", "2b", 0, 0.5, 0], ["Ag", "4f", 0.25, 0.25, 0.5], ["Cu", "2c", 0, 0, 0.5], ["Te", "2d", 0, 0.5, 0.5], ["Te", "4e", 0.25, 0.25, 0], ["Se", "4i", 0.2587, 0, 0.2997], ["Se", "4i", 0.279, 0, 0.78], ["Se", "8j", 0.0075, 0.2045, 0.734]], "relaxed_in": "r²SCAN", "starting_structure": "a calculated one from the Alexandria database"}, "values": {"mean_charges_e": {"Ag": 0.36, "Cu": 0.54, "Te": 0.6, "Se": -0.47}, "charges_of_unlike_sites_e": {"Te1": 0.57, "Te2": 0.62, "Se1": -0.44, "Se2": -0.49, "Se3": -0.48}, "mean_basin_volumes_Å3": {"Ag": 20.1, "Cu": 13.6, "Te": 25.5, "Se": 25.2}}, "ground_state": {"method": "r²SCAN", "program": "our DFT code", "energy_above_hull_meV_per_atom": 76, "magnetic_order": "none"}, "run_times": {"this_property": ["Our DFT code, r²SCAN single point with Bader charges (16 atoms, 252 k-points): 76 s on 16 vCPUs (Intel Xeon)."]}}